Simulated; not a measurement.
{"formula": "Co2B", "space_group": "I4/mcm", "property": "relaxed structure and ground state", "method": {"name": "vdW-DF3-opt2", "program": "VASP 6.6.1", "in_general": "The crystal is relaxed with density functional theory in VASP, a plane-wave PAW code, using vdW-DF3-opt2, a nonlocal van der Waals functional, with spin. DFT starts from a learned potential's guess (PET-MAD or PET-OMat) where that lies near the starting structure, and from the starting structure too where the guess goes far. A few collinear magnetic orders are tried wherever a moment survives, and the relaxation keeps the starting symmetry unless such an order lowers it. All this is at 0 K, for perfectly ordered crystals, without zero-point energy, spin–orbit coupling or a Hubbard U. VASP gives the energies, forces and stresses, and our own optimiser moves the atoms and the cell, with the stress corrected for the finite cutoff.", "caveats": ["This functional's exchange is a GGA's, which makes a magnetic insulator's gap far too narrow, or closes it. In our test rev-vdW-DF2 gave NiCl₂ 1.0 eV, where HSE06 gave 4.2."]}, "notes": ["This functional's exchange is a GGA's, which makes a magnetic insulator's gap far too narrow, or closes it. In our test rev-vdW-DF2 gave NiCl₂ 1.0 eV, where HSE06 gave 4.2."], "values": {"volume_Å3_per_atom": 8.55, "density_g_per_cm3": 8.33, "formation_energy_eV_per_atom": -0.244, "band_gap_eV": 0.0, "magnetic_order": "ferromagnetic", "net_spin_moment_μB_per_formula_unit": 1.91, "largest_atomic_spin_moment_μB": 0.99}, "structure": {"cell": {"a": 4.924, "c": 4.23}, "sites": [["Co", "8h", 0.1672, 0.6672, 0], ["B", "4a", 0, 0, 0.25]], "relaxed_in": "vdW-DF3-opt2", "starting_structure": "a measured one from the Crystallography Open Database", "before_relaxation": {"space_group": "I4/mcm", "cell": {"a": 5.016, "c": 4.22}, "sites": [["Co", "8h", 0.1663, 0.6663, 0], ["B", "4a", 0, 0, 0.25]]}}, "measured": ["Measured at an unlisted temperature: a = 5.016 Å and c = 4.220 Å (Anisotropy in single-crystal refractory compounds, Proceedings of an international symposium 1, 3, 1968; COD 1511063). The relaxed volume is 3.4% smaller. In the measured cell, the relaxed fractional coordinates put every atom within 0.01 Å of its measured place."], "notes_on_the_results": {"notes": ["Relaxed Co₂B: space group I4/mcm, 6 atoms in the primitive cell, 8.55 Å³ per atom, 8.33 g/cm³", "Neighbours: Co has 4 B at 2.12 Å and 11 Co at 2.33 to 2.68 Å. B has 2 B at 2.11 Å and 8 Co at 2.12 Å.", "Formation energy: −0.244 eV per atom, from ferromagnetic hcp Co (space group P6_3/mmc) and α-rhombohedral B (space group R-3m).", "Magnetism: ferromagnetic, with a net moment of 1.91 μB per formula unit (μ₀M = 0.867 T). The moments within atomic spheres, whose radii are about 0.4 of each atom's shortest bond and so grow with it, are Co 0.99, B −0.05 μB.", "This is the lowest state found from ten collinear starts. On the structure relaxed from parallel spins, rougher runs with fewer k-points give the states these energies in meV per Co, by the share of Co–Co pairs that are opposed: parallel, 0; none at 2.33 Å, half at 2.41 Å and half at 2.59 Å, +36; none at 2.33 Å, half at 2.41 Å and none at 2.59 Å (0.8 μB on Co), +40; none at 2.33 Å, none at 2.41 Å and all at 2.59 Å (0.6 μB on Co), +50; all at 2.33 Å, none at 2.41 Å and half at 2.59 Å (0.6 μB on Co), +61. With each relaxed and with the full k-points, the best other state lies 30 meV per Co higher. The list leaves out further states, from +60 up.", "Band gap (vdW-DF3-opt2): none, so it is a metal. The density of states at the Fermi level, averaged over about 0.1 eV, is 1.01 per eV per atom. Its spin polarisation is 48%, in favour of the minority spin."]}, "run_times": {"this_calculation": ["VASP, vdW-DF3-opt2 single point, 12 runs: from 25 s (6 atoms, 5×5×5 k-mesh, spin-polarised, light settings) to 12 min (12 atoms, 256 k-points, spin-polarised, light settings) on 16 vCPUs, summing to 35 min.", "VASP, vdW-DF3-opt2 single point (24 atoms, 128 k-points, spin-polarised, light settings): 3.3 min on 32 vCPUs (Intel Xeon).", "The learned potential PET-OMat, finite-difference Hessian to precondition DFT's relaxation, 4 runs: from 8 s to 9 s (both of those: 12 atoms) on 4 vCPUs (AMD EPYC), summing to 35 s.", "VASP, vdW-DF3-opt2 relaxation, 4 runs (spin-polarised): from 2.0 min (6 atoms, 360 k-points, 3 steps) to 10 min (12 atoms, 180 k-points, 4 steps) on 16 vCPUs, summing to 25 min.", "VASP, vdW-DF3-opt2 single point with band energies (6 atoms, 864 k-points, bands at 216 k-points, spin-polarised): 3.1 min on 16 vCPUs (AMD EPYC).", "Together these used 19 vCPU-hours."]}}